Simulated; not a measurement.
{"formula": "HgCd5O6", "space_group": "C2/m", "property": "lattice thermal conductivity", "of": {"temperature_K": 600}, "method": {"name": "the phonons' Boltzmann equation with three-phonon, four-phonon and isotope scattering but none by electrons, and wave-like tunnelling between branches, on forces from r²SCAN", "program": "The DFT code, phono3py 4.13 and FourPhonon 1.3, with our own scripts for the force constants", "known_error": "In our tests near 300 K, some in PBEsol, crystals that were too anharmonic for this method or had imaginary modes came out at 0.3 to 4 times the measured value."}, "notes": ["Hg and Cd are ordered here on sites with like surroundings, over which a real sample may mix them at random. The conductivity is the ordered model's. Scattering by disorder is left out, so the disordered alloy's may be several times lower, above all where it mixes unlike masses.", "In r²SCAN the crystal has no gap, or one of under 0.1 eV. Heat that electrons carry, which is most of a good metal's, is left out, and so is their scattering of phonons. In our test, InAs, InSb and black phosphorus, whose calculated gaps are under 0.1 eV, came within 13% of their measured conductivities. Cu, TiC and θ-TaN came within 15% of the lattice's part in published calculations that have that scattering, but W was 4 times as high. Al was about 2 to 3.5 times as high as published even without it. TiN, HfN, TaC and NbC, which were checked for their high values, were 4 to 9 times as high as published lattice parts.", "An element's sites are numbered in the order in which the structure lists them.", "The supercells' electrons are smeared by 0.2 eV, which weakens any anomaly that comes from the Fermi surface.", "Wavevectors q are in the reciprocal axes of the conventional cell. After ≡ comes the shortest equivalent one.", "The values leave out spin–orbit coupling."], "caution": "Some of these results are doubtful; see the notes after them.", "structure": {"cell": {"a": 5.806, "b": 10.029, "c": 5.804, "beta": 109.77}, "sites": [["Hg", "2a", 0, 0, 0], ["Cd", "2d", 0, 0.5, 0.5], ["Cd", "4g", 0, 0.3333, 0], ["Cd", "4h", 0, 0.1654, 0.5], ["O", "4i", 0.2579, 0, 0.7418], ["O", "8j", 0.2459, 0.3292, 0.7474]], "relaxed_in": "r²SCAN", "starting_structure": "a calculated one from the Alexandria database"}, "values": {"conductivity_W_per_m_K": null}, "ground_state": {"method": "r²SCAN", "program": "dft", "energy_above_hull_meV_per_atom": 39, "magnetic_order": "none"}, "notes_on_the_results": {"notes": ["The conductivity isn't settled, since in displacements as large as thermal motion's at 600 K the cubic forces are 32.5% of the harmonic ones, and we trust force constants of the lattice at rest only up to 30%. The fitted force constants give no imaginary phonon.", "Its phonons' widths are on average 17.4% of their frequencies, counting none as over 100%, where we trust this perturbation theory only up to 8%. The solution itself came to 2.11 W/(m K), as a mean over directions. That and the figures below may be far off, and count as no values. In our tests, crystals that were too anharmonic mostly came out at 0.4 to 0.9 times their measured conductivities, but CuI at 4 times. The force constants were fitted to the forces in 118 randomly displaced supercells, without the long-range forces of Born charges, which need a gap.", "By direction, the solution came to 2.11 W/(m K) along a, 2.10 along b and 2.06 along c, and its principal values are 2.03, 2.10 and 2.19. The lowest lies 25° from c.", "The heat capacity is 3.04 MJ/(m³ K). In displacements as large as classical thermal motion's, the cubic forces are 32% of the harmonic ones. The strongest bonds set that figure, which says little of a loosely held atom. Over all the modes, most of which carry little heat, the phonons' widths are on average 17.4% of their frequencies. Four-phonon collisions make 18% of the scattering of those that carry the heat.", "Half of the heat is carried by phonons below 47 cm⁻¹, and nine tenths below 235, in a spectrum that reaches 447. Half is carried by free paths of over 9.6 nm, in modes that hold 0.80% of the heat capacity. Half is carried by phonons that are faster than 2.2 km/s, and half by those that live longer than 3.9 ps. These medians follow whichever modes still carry the heat, so more scattering can raise them.", "By frequency, in steps of 50 cm⁻¹ from zero, the shares of the heat are 52, 22, 10, 4, 3 and 5%, with 4% above 300. By branch, counted from the lowest at each wavevector, the first 6 carry 14, 40, 17, 1, 1 and 1%, and the other 30 together 27%.", "These are the 8 modes with the largest shares of the heat on this mesh of 810 wavevectors, each with its number of equivalent wavevectors, its frequency, speed and lifetime, and their joint share: branch 2 at q = (0, 1/5, 0), ×2, 15 cm⁻¹, 2.2 km/s, 120 ps, 4.8%; branch 2 at q = (1/9, 1/5, 0), ×4, 21 cm⁻¹, 2.2 km/s, 47 ps, 3.2%; branch 2 at q = (1/9, 0, −1/9), ×2, 18 cm⁻¹, 2.2 km/s, 70 ps, 2.8%; branch 3 at q = (0, 0, 1/9), ×2, 33 cm⁻¹, 4.7 km/s, 15 ps, 2.6%; branch 2 at q = (0, 1/5, 1/9), ×4, 21 cm⁻¹, 2.2 km/s, 36 ps, 2.4%; branch 3 at q = (1/9, 0, 0), ×2, 32 cm⁻¹, 4.6 km/s, 14 ps, 2.3%; branch 1 at q = (1/9, 0, −1/9), ×2, 17 cm⁻¹, 2.2 km/s, 47 ps, 1.8%; branch 2 at q = (1/9, 1/5, 1/9), ×4, 29 cm⁻¹, 2.2 km/s, 32 ps, 1.7%. The modes nearest Γ also stand for the longer waves that the mesh misses, so their shares, and those of the lowest frequencies, depend on the mesh. The four-phonon rates are sampled at random, so the lifetime and share of a mode that is scattered mostly that way can be far off.", "It would be 17% higher without four-phonon scattering, the same with one isotope of each element, and the same by relaxation times. Tunnelling between modes gives 30% of it, or 0.63 W/(m K), which is left out of the shares of the heat above. Our own correction for the longest sound waves, which phono3py's mesh samples poorly, gives 9% of the conductivity. In grains of 100 nm, whose walls scatter every phonon, it is 1.79 W/(m K), or 85% as much. Of the heat in those grains, tunnelling aside, half is carried below 59 cm⁻¹ and nine tenths below 255, and the lowest three branches carry 62%. With the bulk crystal's tunnelling, the conductivity within such a grain is 1.80 W/(m K) along a, 1.75 along b and 1.77 along c. Tunnelling isn't calculated again for the mean values without four-phonon scattering, with one isotope of each element and in grains, but is held at 0.63 W/(m K).", "By the fitted force constants, the lowest optical mode at Γ is 84 cm⁻¹, with 63% of its kinetic energy on Hg and 33% on Cd (23% on Cd2); and the lowest mode of the waves that double the cell, at the zone-boundary point q = (1, 0, 0) ≡ (0, 1, 0), is 53 cm⁻¹, with 74% of its kinetic energy on Cd (40% on Cd3 and 34% on Cd2) and 26% on O (25% on O2).", "At 600 K its phonons are strongly damped. Heat then also shifts their frequencies, which is left out, and can change the value by a third or more. This cell is nearly made up of copies of a smaller one, whose branches it folds together, so tunnelling's share isn't settled. In our test, on structures that a learned potential relaxed and with its forces, practically pure MgO, Si and AlN in cells of 16 to 64 atoms got 11 to 25% less conductivity than in their own cells, and up to 22% of it counted as tunnelling, against under 1%.", "A separate calculation of its harmonic spectrum, by frozen waves, found no imaginary mode at its own wavevectors.", "The remaining notes are on the crystal's structure and ground state.", "The ground state's bands, in r²SCAN, touch or overlap only slightly, and that functional can close a real gap."]}, "run_times": {"this_property": ["Drawing of randomly displaced supercells: 1 s on 4 vCPUs (AMD EPYC).", "r²SCAN single point, 122 runs: from 18 s (36 atoms, 45 k-points) to 1.8 min (60 atoms, 72 k-points) on 16 vCPUs, summing to 90 min.", "phono3py and FourPhonon, phonon Boltzmann transport with three-phonon scattering and randomly sampled four-phonon processes, after a fit of force constants to given forces (12 atoms, 810 three-phonon q-points): 6.7 min on 16 vCPUs (AMD EPYC).", "Together these used 26 vCPU-hours."]}}